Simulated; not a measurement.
{"formula": "K3Ac2InS6", "space_group": "C2/m", "property": "effective masses", "method": {"name": "r²SCAN+rVV10 without spin–orbit coupling or phonons, as the bare bands' conductivity masses, averaged over each edge's carriers at 300 K", "program": "The DFT code and BoltzTraP2 26.3.1"}, "notes": ["A carrier's mass is the harmonic mean over directions.", "The distance to the next band is the least at one k-point, among the states within 0.1 eV of the edge.", "Spin–orbit coupling on its heavy atoms can change the masses markedly.", "The remaining notes are on the crystal's structure and ground state.", "The gap in r²SCAN+rVV10 is typically 20 to 30% too narrow, by our tests."], "caution": "Some of these results are doubtful; see the notes after them.", "values": {"electron_mass_mₑ": 0.66, "electron_masses_by_direction_mₑ": {"at 5° from a": 0.51, "along b": 0.54, "at 5° from the normal to the ab plane": 1.3}, "electron_density_of_states_mass_mₑ": 0.74, "effective_density_of_conduction_states_at_300_K_per_cm3": 1.6e+19, "conduction_bottom_at": "Γ", "distance_to_the_next_conduction_band_eV": 1.13, "hole_mass_mₑ": 4.3, "hole_masses_by_direction_mₑ": {"at 4° from a": 3.5, "along b": 3.6, "at 4° from the normal to the ab plane": 7.7}, "hole_density_of_states_mass_mₑ": 6.5, "effective_density_of_valence_states_at_300_K_per_cm3": 4.2e+20, "valence_top_at": "Γ", "distance_to_the_next_valence_band_eV": 0.0}, "structure": {"cell": {"a": 7.322, "b": 12.692, "c": 7.745, "beta": 108.45}, "sites": [["K", "2a", 0, 0, 0], ["K", "4g", 0, 0.3329, 0], ["In", "2d", 0, 0.5, 0.5], ["Ac", "4h", 0, 0.1667, 0.5], ["S", "4i", 0.2651, 0, 0.7103], ["S", "8j", 0.2245, 0.3463, 0.7127]], "relaxed_in": "r²SCAN+rVV10", "starting_structure": "a calculated one from the Alexandria database"}, "ground_state": {"method": "r²SCAN+rVV10", "program": "dft", "energy_above_hull_meV_per_atom": 60, "magnetic_order": "none"}, "notes_on_the_results": {"notes": ["Two bands meet at the valence top, to within 5 meV."], "on_the_method": {"known_error": "We have no test on bands as narrow as its holes', whose masses depend strongly on the functional, and whose real carriers often hop as small polarons, while in our tests the electrons' masses of 12 semiconductors were 8% off HSE06's."}}, "run_times": {"this_property": ["r²SCAN+rVV10 single point with band energies, 6 runs (12 atoms, 30 k-points): from 12 s (bands at 62 k-points) to 47 s (bands at 320 k-points) on 16 vCPUs (Intel Xeon), summing to 3.0 min.", "BoltzTraP2, band interpolation and Boltzmann transport (12 atoms, 8 bands, 628 irreducible k-points): 29 s on 4 vCPUs (Intel Xeon).", "Together these used 49 vCPU-minutes."]}}